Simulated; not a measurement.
{"formula": "LaYAuSi3", "space_group": "Fmmm", "property": "plasma frequency and Fermi velocity", "method": {"name": "r²SCAN", "program": "The DFT code and BoltzTraP2 26.3.1", "known_error": "In our tests on 28 metals, its plasma frequencies missed the measured ones by 13% in the median and were mostly too high, most of all in the magnets Fe and FeSn, at 1.7 and 2.6 times the measured."}, "notes": ["BoltzTraP2 interpolated the bands from 2657 irreducible k-points. The sums over the Fermi surface are at 300 K, without spin–orbit coupling. The plasma frequency is Drude's, unscreened. All electrons are taken to have one mean free path λ, which isn't calculated. Correlations that make electrons heavier are left out."], "structure": {"cell": {"a": 8.207, "b": 8.654, "c": 14.314}, "sites": [["La", "8h", 0, 0.2445, 0], ["Y", "8f", 0.25, 0.25, 0.25], ["Au", "8i", 0, 0, 0.33], ["Si", "8i", 0, 0, 0.1642], ["Si", "16n", 0.2477, 0, 0.0831]], "relaxed_in": "r²SCAN", "starting_structure": "a calculated one from the Open Quantum Materials Database"}, "values": {"plasma_frequency_eV": 2.51, "rms_fermi_velocity_1e5_m_per_s": 4.04, "resistivity_times_mean_free_path_1e-16_ohm_m2": 34.4, "lowest_plasma_frequency_eV": 2.26, "highest_plasma_frequency_eV": 2.76, "resistivity_times_mean_free_path_along_best_axis_1e-16_ohm_m2": 28.9, "resistivity_times_mean_free_path_along_worst_axis_1e-16_ohm_m2": 40.9}, "ground_state": {"method": "r²SCAN", "program": "dft", "energy_above_hull_meV_per_atom": 8, "magnetic_order": "none"}, "notes_on_the_results": {"notes": ["The plasma frequency is 2.76 eV along c, 2.49 along b and 2.26 along a, with a root mean square of 2.51. On their own k-mesh, these sums have 0.31 states per eV and atom at the Fermi level.", "The resistivity times λ is 28.9 × 10⁻¹⁶ Ω m² along c, 35.5 along b and 40.9 along a, with a harmonic mean of 34.4."]}, "run_times": {"this_property": ["r²SCAN single point with band energies, 10 runs (12 atoms, 192 k-points): from 11 s (bands at 62 k-points) to 51 s (bands at 1,329 k-points) on 16 vCPUs (AMD EPYC), summing to 4.9 min.", "BoltzTraP2, band interpolation and Boltzmann transport, 5 runs (12 atoms, 5 bands): from 3 s (62 irreducible k-points) to 49 s (2,657 irreducible k-points) on 4 vCPUs (AMD EPYC), summing to 66 s.", "Together these used 83 vCPU-minutes."]}}